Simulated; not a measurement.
{"formula": "CdAl4O7", "space_group": "C2/c", "property": "large polarons", "method": {"name": "r²SCAN, by Fröhlich's model and Feynman's solution of it, from the band masses, the Born charges and the vibrations at Γ", "program": "dft", "known_error": "In our tests on six simple semiconductors and halides, the electrons' coupling lay within 20% of the value that follows from measurements in five (listed by Devreese, arXiv:cond-mat/0004497) and was half of it in CuCl (whose measured phonon we took from memory), and holes, edges of d or f bands and compounds of Pb, Bi or Po weren't tested."}, "notes": ["Masses are in electron masses, at the polar phonons' energy from each band edge, and α is the Fröhlich coupling. The model leaves out short-range forces, which can trap a carrier whatever its α.", "The remaining notes are on the crystal's structure and ground state.", "The gap in r²SCAN is typically 20 to 30% too narrow, by our tests."], "structure": {"cell": {"a": 12.629, "b": 8.854, "c": 5.417, "beta": 105.39}, "sites": [["Cd", "4e", 0, 0.2101, 0.25], ["Al", "8f", 0.1226, 0.4383, 0.7388], ["Al", "8f", 0.1578, 0.0835, 0.8159], ["O", "4e", 0, 0.4712, 0.25], ["O", "8f", 0.1144, 0.0652, 0.0963], ["O", "8f", 0.1162, 0.2504, 0.648], ["O", "8f", 0.1962, 0.4461, 0.0715]], "relaxed_in": "r²SCAN", "starting_structure": "a calculated one from the Materials Project"}, "values": {"electron_frohlich_coupling": 2.49, "electron_polaron_binding_meV": 150, "electron_polaron_mass_m_e": 0.71, "hole_frohlich_coupling": 7.95, "hole_polaron_binding_meV": null, "hole_polaron_mass_m_e": null, "mean_longitudinal_polar_phonon_meV": 58}, "ground_state": {"method": "r²SCAN", "program": "dft", "energy_above_hull_meV_per_atom": 20, "magnetic_order": "none"}, "notes_on_the_results": {"notes": ["ε∞ is 2.86 and ε₀ is 9.49, and 1/ε∞ − 1/ε₀, as a mean over directions, is 0.234. The longitudinal polar modes that screen most lie between 21 and 120 meV. One mean stands for them only roughly.", "Electrons, at Γ: the conductivity mass is 0.43, and α uses ⟨√m⟩² = 0.42. Summed over the polar modes, α is 2.49, and with a mean phonon of 58 meV the length √(ħ/2mω) is 12.5 Å. The polaron is bound by 150 meV, and its mass is 0.71.", "Holes, at Γ: the conductivity mass is 2.2, and α uses ⟨√m⟩² = 4.8. Summed over the polar modes, α is 7.95, and with a mean phonon of 60 meV the length √(ħ/2mω) is 3.6 Å. The polaron is bound by 578 meV, and its mass is 340. With the band's anisotropy, the coupling adds to the polaron's mass, to first order, as α = 15.57 would in a round band. By direction and band, the masses run from about 0.61 to 41 or more, so one mass stands for them only roughly. The polaron's binding and mass count as no value, since so strongly coupled a carrier may well trap itself and hop, which a large polaron's model doesn't describe. Many carriers would lie further from the edge than the band was followed, so the conductivity mass and the polaron's mass are rough.", "Each band within 0.12 eV of an edge is calculated out to 0.4 Å⁻¹ from it, and interpolated smoothly between the calculated directions. The conductivity mass is from the carriers' mean squared speed in those bands, by Boltzmann's weights. Their kT is set to two fifths of the phonons' energy, so that a parabolic band's current would be carried at that energy.", "For the coupling and the range of masses, a band is taken as a parabola in each direction, which understates α and the polaron's mass where it flattens further out. Where it doesn't reach the phonons' energy, the parabola is fitted where it comes nearest to that, and is rough. In the coupling, a split-off band counts by its Boltzmann factor at 300 K, or is left out if it's over 0.04 eV away and flat in some direction. A polaron's mass is the conductivity mass times the factor that Feynman's whole solution gives for the ellipsoid that best fits its band."]}, "run_times": {"this_property": ["r²SCAN DFPT Γ-point phonons, permittivity and Born charges with their ground state (24 atoms, 36 k-points, further k-points of its own for the field's response): 1.8 min on 4 vCPUs (Intel Xeon 6975P-C).", "r²SCAN single point with band energies (24 atoms, 36 k-points, bands at 105 k-points): 14 s on 16 vCPUs (AMD EPYC).", "r²SCAN single point with band energies (24 atoms, 36 k-points, bands at 169 k-points): 2.0 min on 4 vCPUs (Intel Xeon).", "Together these used 19 vCPU-minutes."]}}